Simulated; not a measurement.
{"formula": "Mg4AgIn5", "space_group": "P4/mmm", "property": "relaxed structure and formation energy", "method": {"name": "r²SCAN", "program": "dft", "known_error": "On alloys and other crystals with few anions or none in our tests, it missed measured formation enthalpies by 0.05 eV per atom and volumes by 1.5% on average. Its competing phases and elements may have used any of our builds. Put on one zero, their energies agreed within 0.13 meV per atom in nine of ten, but about one magnetic run in fifty ended in another state."}, "notes": ["The hull is built from a list of measured and predicted phases of these elements, in the same method. Most of those were relaxed by a learned potential and then loosely by DFT, which in a few left the potential's cell as it was.", "In our tests the cohesive energies of 22 transition metals missed by 0.4 eV per atom on average, and a compound carries its elements' errors in proportion.", "The states at the Fermi level are averaged over about 0.1 eV.", "A label such as Mg1 counts that element's sites, in the structure's order.", "The formation energy is relative to hcp Mg, fcc Ag and tetragonal In.", "Our list of phases has no other structure of this formula, so none was compared."], "caution": "Some of these results are doubtful; see the notes after them.", "values": {"formation_energy_eV_per_atom": -0.109, "energy_above_hull_meV_per_atom": 24, "cohesive_energy_eV_per_atom": 2.28, "band_gap_eV": 0.0, "states_at_fermi_level_per_eV_per_atom": 0.33, "unenhanced_sommerfeld_coefficient_mJ_per_K2_per_mol_of_atoms": 0.78, "density_g_per_cm3": 5.84, "volume_Å3_per_atom": 22.14, "magnetic_order": "none", "dimensions_of_bonding": 3, "is_polar": false, "nearest_neighbours_Å": {"Ag–In": 3.03, "Mg–In": 3.16}, "neighbours": {"Mg1": "8 In at 3.16 Å and 4 Mg at 3.19 Å [cuboctahedron]", "Mg2": "8 In at 3.16 Å and 4 Mg at 3.19 Å [cuboctahedron]", "Ag": "8 In at 3.03 Å and 4 Ag at 3.19 Å [cuboctahedron]", "In1": "8 Mg at 3.16 Å and 4 In at 3.19 Å [cuboctahedron]", "In2": "4 Ag at 3.03 Å, 4 Mg at 3.16 Å and 4 In at 3.19 Å [cuboctahedron]", "In3": "8 Mg at 3.16 Å and 4 In at 3.19 Å [cuboctahedron]"}, "lowest_mixture_of_other_formulas": [{"formula": "Mg3In4", "space_group": "Cmmm", "share_of_atoms": 0.7, "formation_energy_eV_per_atom": -0.123, "structure_is_by_analogy": true}, {"formula": "MgAgIn", "space_group": "P-62m", "share_of_atoms": 0.3, "formation_energy_eV_per_atom": -0.159, "structure_is_from": "Alexandria"}], "energy_above_that_mixture_meV_per_atom": 24}, "structure": {"cell": {"a": 3.192, "c": 21.721}, "sites": [["Mg", "2g", 0, 0, 0.1947], ["Mg", "2g", 0, 0, 0.3984], ["Ag", "1a", 0, 0, 0], ["In", "1d", 0.5, 0.5, 0.5], ["In", "2h", 0.5, 0.5, 0.0928], ["In", "2h", 0.5, 0.5, 0.2967]], "relaxed_in": "r²SCAN", "before_relaxation": {"source": "a calculated one from the Alexandria database", "space_group": "P4/mmm", "cell": {"a": 3.512, "c": 18.828}, "sites": [["Mg", "2g", 0, 0, 0.1941], ["Mg", "2g", 0, 0, 0.398], ["Ag", "1a", 0, 0, 0], ["In", "1d", 0.5, 0.5, 0.5], ["In", "2h", 0.5, 0.5, 0.0922], ["In", "2h", 0.5, 0.5, 0.2954]]}}, "notes_on_the_results": {"notes": ["DFT reaches this structure both by itself and after a learned potential has taken the relaxation's first steps. No distortion of lower symmetry was looked for, except any that an order of spins or orbitals brings, so the crystal may be unstable against one.", "The crystal's relaxation moved far from the starting structure.", "No moments survive from a start with parallel spins."]}, "run_times": {"relaxation_and_ground_state": ["The learned potential PET-MAD, first guess at the structure, which DFT may not use (10 atoms): 14 s on 4 vCPUs (AMD EPYC).", "r²SCAN single point, 5 runs (10 atoms): from 7 s (144 k-points, light settings) to 16 s (484 k-points) on 4 vCPUs (AMD EPYC), summing to 59 s.", "r²SCAN relaxation, 2 runs (10 atoms): 10 s (196 k-points, 5 steps) and 12 s (484 k-points, 4 steps) on 16 vCPUs (AMD EPYC).", "r²SCAN relaxation, 3 runs (10 atoms): from 11 s (64 k-points, 4 steps) to 31 s (162 k-points, 8 steps) on 4 vCPUs (AMD EPYC), summing to 57 s.", "r²SCAN single point with band energies (10 atoms, 196 k-points, bands at 120 k-points): 10 s on 16 vCPUs (AMD EPYC).", "Together these used 17 vCPU-minutes."]}}